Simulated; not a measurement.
{"formula": "W2MoB", "space_group": "Cmcm", "property": "plasma frequency and Fermi velocity", "method": {"name": "r²SCAN", "program": "The DFT code and BoltzTraP2 26.3.1", "known_error": "In our tests on 28 metals, its plasma frequencies missed the measured ones by 13% in the median and were mostly too high, most of all in the magnets Fe and FeSn, at 1.7 and 2.6 times the measured."}, "notes": ["BoltzTraP2 interpolated the bands from 810 irreducible k-points. The sums over the Fermi surface are at 300 K, without spin–orbit coupling. The plasma frequency is Drude's, unscreened. All electrons are taken to have one mean free path λ, which isn't calculated. Correlations that make electrons heavier are left out."], "values": {"plasma_frequency_eV": 4.35, "rms_fermi_velocity_1e5_m_per_s": 4.43, "resistivity_times_mean_free_path_1e-16_ohm_m2": 12.2, "lowest_plasma_frequency_eV": 3.95, "highest_plasma_frequency_eV": 5.05, "resistivity_times_mean_free_path_along_best_axis_1e-16_ohm_m2": 9.22, "resistivity_times_mean_free_path_along_worst_axis_1e-16_ohm_m2": 14.6}, "structure": {"cell": {"a": 3.136, "b": 9.236, "c": 7.323}, "sites": [["W", "8f", 0, 0.1444, 0.0573], ["Mo", "4c", 0, 0.4408, 0.25], ["B", "4c", 0, 0.7444, 0.25]], "relaxed_in": "r²SCAN", "starting_structure": "a calculated one from the Alexandria database"}, "ground_state": {"method": "r²SCAN", "program": "dft", "energy_above_hull_meV_per_atom": 112, "magnetic_order": "none"}, "notes_on_the_results": {"notes": ["The plasma frequency is 5.05 eV along c, 3.97 along a and 3.95 along b, with a root mean square of 4.35. On their own k-mesh, these sums have 0.49 states per eV and atom at the Fermi level.", "The resistivity times λ is 9.22 × 10⁻¹⁶ Ω m² along c, 14.6 along b and 14.6 along a, with a harmonic mean of 12.2."]}, "run_times": {"this_property": ["r²SCAN single point with band energies (8 atoms, 432 k-points, bands at 144 k-points): 24 s on 4 vCPUs (Intel Xeon).", "r²SCAN single point with band energies, 4 runs (8 atoms, 432 k-points): from 7 s (bands at 339 k-points) to 13 s (bands at 320 k-points) on 16 vCPUs (Intel Xeon), summing to 43 s.", "BoltzTraP2, band interpolation and Boltzmann transport, 3 runs (8 atoms): from 4 s (6 bands, 144 irreducible k-points) to 8 s (7 bands, 810 irreducible k-points) on 4 vCPUs (AMD EPYC), summing to 17 s.", "Together these used 14 vCPU-minutes."]}}